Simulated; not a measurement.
{"compound": "W(C9H14N2)(CO)5", "formula": "C14H14N2O5W", "g_per_mol": 474.1, "ligands_with_charges_guessed_from_their_bond_lengths": {"C9H14N2": "C=CCN1[C-]=[N+](CC=C)CC1, bound by 1 C", "CO": "[C-]#[O+], bound by 1 C"}, "crystal": "The start is a measured structure (at 153 K, Ekkehardt Hahn et al., 2005, doi:10.1039/b510996e; COD 7100555). As it's used here, it's in P2_1/c and is made of molecules, with 4 C14H14N2O5W in a primitive cell.", "method": "Plane-wave PAW DFT in VASP 6.6.1, at 520 eV, without spin–orbit coupling. rev-vdW-DF2 relaxed the crystal, with its cell and in its starting symmetry unless a mode at Γ proved clearly unstable, and the free molecule. r²SCAN-D4, r²SCAN+rVV10 and, in all but the dearest crystals, PBE0-D4 are single points on those structures. The compound is taken to stay this crystal and to evaporate whole: melting, other crystal forms, the loss of a ligand and decomposition weren't calculated, so a value doesn't show that it can be sublimed. Each molecule is in a cube that keeps it over 9 Å from its images, with a dipole correction. The crystal's k-mesh is 2×2×2 for its energies, in a primitive cell of 10.6×11.1×13.7 Å, and repeats over at least 10.5 Å for its relaxation. PBE0's exact exchange is cut off at 7 Å in both phases. No larger or smaller molecule was tried in the vapour. Every method shares rev-vdW-DF2's harmonic vibrations. The crystal has no thermal expansion or disorder, which overstates the entropy of sublimation and the pressure. The gas is ideal, with one conformer and any mirror image. Above its melting point the real pressure is the liquid's, which is lower. The vibrations come from finite differences, of 0.007 Å in the gas and 0.007 Å in the crystal, in a cell of 144 atoms at one k-point, with Phonopy and no dipole–dipole correction. Imaginary modes count as real, and none as under 8 cm⁻¹. By our own approximation, each group that can turn has a weak further spring, so that its entropy tends to a free rotor's and doesn't grow without limit.", "known_errors": ["In a check against measurements, rev-vdW-DF2 met our marks for enthalpies and temperatures, but missed our mark for changes between like compounds. They're mostly halides, carbonyls, cyclopentadienyls and β-diketonates, with no amide or alkoxide. Some vibrations, single points and gases' shapes were redone after its first scores.", "On 69 measured crystals the enthalpy's mean error was 13% in rev-vdW-DF2, 13% in r²SCAN-D4, 19% in r²SCAN+rVV10 and 11% in PBE0-D4, with biases of +8%, +3%, +17% and +3%. Part of that is the measurements', as two of one compound differ by 13% on average, in the 39 that have several. In rev-vdW-DF2 the change between 92 like pairs was off by 14 kJ/mol (81% of its mean size), with the right sign in 40 of the 53 changes of 10 kJ/mol or more.", "On 29, the kelvins at which a measured pressure is reached were off by 8%, 12%, 8% and 12%, in that order of methods, and the pressures by a mean 1.0, 1.6, 1.0 and 1.7 powers of ten. For the 16 metal-organics, hypothetical packings included, log10 of the calculated pressure over the measured one averaged +1.2, +1.9, +0.1 and +2.4, and 9 M(acac)3's entropies of sublimation were 12 to 20% too high, which r²SCAN+rVV10's high enthalpies offset.", "Hypothetical packings were off by 24% in 25 enthalpies and 15% in 6 temperatures, in rev-vdW-DF2. The worst temperature, ZrBr4's, was off by -44%.", "A second DFT program, our DFT code, repeated 44 early crystals' static energies on the same structures. It differed by a mean 1.5% in r²SCAN+rVV10, but was always lower in rev-vdW-DF2: by 4 to 7% for compounds with carbon, and by up to 18% for halides.", "In small crystals, 680 eV (six tested) or finer grids (five) moved the static energies by 0.6% at most. Another 3 Å on the least vacuum and the mesh's least repeat (eleven) moved them by up to 0.3%, or 2% in SbI3. A larger cell for the vibrations moved six crystals' entropies by up to 1.6%, and their lowest optical modes by up to 7%, but in 39 whose first cell had forces of over 0.04 eV/Å it moved the entropy by up to 6%, and in 17 of those a low mode by 10 to 58%. ", "For a random 30 early molecules of over 35 atoms, a longer search of the gas's shapes, from another seed, gained at most 0.6 kJ/mol (0.3% of the static energy). "], "spin": {"net_unpaired_electrons": "0", "about": "No other spin of the crystal's own molecule was calculated."}, "sublimation": [{"change": "W(C9H14N2)(CO)5, crystal → W(C9H14N2)(CO)5, gas", "static_energy_kJ_per_mol": {"rev-vdW-DF2": 131.0, "r²SCAN-D4": 124.5, "r²SCAN+rVV10": 140.8, "PBE0-D4": 121.7, "range": "19.1 kJ/mol, 15% of their mean size"}, "enthalpy_at_298_K_kJ_per_mol": {"rev-vdW-DF2": 125.8, "r²SCAN-D4": 119.2, "r²SCAN+rVV10": 135.6, "PBE0-D4": 116.5, "range": "19.1 kJ/mol, 15% of their mean size"}, "entropy_at_298_K_and_1_bar_J_per_mol_K": 265, "zero_point_change_kJ_per_mol": -4.9}], "vapour_pressure_over_the_crystal": {"°C": [25, 75, 125, 175], "log10_Pa": {"rev-vdW-DF2": [0.0], "r²SCAN-D4": [-2.0, 1.0, 4.9], "r²SCAN+rVV10": [-4.9, -1.5, 1.0, 3.0], "PBE0-D4": [-1.6, 1.4, 3.5, 5.2]}, "K_at_which_it_is_133_Pa_(1_Torr)": {"rev-vdW-DF2": 393, "r²SCAN-D4": 373, "r²SCAN+rVV10": 425, "PBE0-D4": 364, "range": "61 K, 16% of their mean size"}}, "parts_of_the_first_static_energy_kJ_per_mol": {"parting_the_rigid_molecules_in_rev-vdW-DF2": 135.2, "their_relaxing_in_the_gas_in_rev-vdW-DF2": -4.2, "the_D4_term_of_r²SCAN-D4": 73.8, "the_D4_term_of_PBE0-D4": 125.4}, "in_rev-vdW-DF2": {"mean_bonds_Å": {"measured": {"W–C": 2.066}, "relaxed_crystal": {"W–C": 2.075}, "gas": {"W–C": 2.075}}, "crystal": {"density_g_per_cm3": 2.017, "short_contacts_between_molecules_Å": {"O···H": 2.47, "C···H": 2.81, "O···C": 3.11}, "lowest_optical_modes_at_Γ_cm-1": "25 27 30 30 31 33 33 35 36 38 39 46", "space_group": "P2_1/c", "hall_symbol": "-P 2ybc", "cell_Å_and_degrees": [11.099, 10.638, 15.22, 90.0, 119.654, 90.0], "fractional_sites": "W 0.2395 0.6874 0.5452; O 0.4942 0.7182 0.7713; O 0.0322 0.6459 0.6320; O 0.2579 0.3895 0.5612; O 0.9871 0.6608 0.3184; O 0.4578 0.6754 0.4652; N 0.2175 0.9778 0.6062; N 0.2077 0.9749 0.4597; C 0.4017 0.7071 0.6894; C 0.1055 0.6670 0.5991; C 0.2542 0.4993 0.5553; C 0.0786 0.6715 0.4011; C 0.3784 0.6844 0.4939; C 0.2367 0.0992 0.8250; C 0.3692 0.0555 0.3207; C 0.2893 0.0223 0.7833; C 0.3524 0.9705 0.3783; C 0.2189 0.9006 0.5356; C 0.2009 0.9427 0.6922; C 0.2150 0.9390 0.3699; C 0.1842 0.1091 0.5706; C 0.2154 0.1101 0.4840; H 0.1247 0.1088 0.7934; H 0.3028 0.1541 0.8925; H 0.2820 0.1095 0.2629; H 0.4713 0.0732 0.3289; H 0.4018 0.0128 0.8154; H 0.4419 0.9183 0.4357; H 0.2295 0.8431 0.7091; H 0.0904 0.9527 0.6714; H 0.1311 0.9882 0.3045; H 0.1947 0.8374 0.3583; H 0.2475 0.1755 0.6310; H 0.0732 0.1275 0.5452; H 0.1407 0.1643 0.4177; H 0.3205 0.1465 0.5079"}, "gas": {"W(C9H14N2)(CO)5": {"search": "The learned potential OrbMol-v2 relaxed 40 shaken starts, with any groups turned, and no other isomer tried. DFT relaxed the shape that it has in the crystal's start, and the potential's lowest. The first ended lower, by 1.1 kJ/mol.", "ligand_atoms_at_bonding_distance": "W has 6 C", "dipole_D": 8.68, "symmetry_within_0.3_Å": {"symmetry_number": 1, "is_chiral": true}, "lowest_modes_cm-1": "20 30 38 42 55 61 64 68 71 78 80 83", "structure_Å": "W -0.803 0.159 0.387; O 0.429 3.102 0.713; O -2.487 0.949 -2.226; O -3.390 1.043 2.013; O -2.020 -2.790 0.052; O 0.452 -0.557 3.248; N 1.595 0.235 -1.821; N 1.738 -1.602 -0.662; C -0.020 2.034 0.586; C -1.834 0.663 -1.303; C -2.440 0.717 1.419; C -1.566 -1.724 0.177; C 0.037 -0.315 2.186; C 2.676 3.113 -3.521; C 3.635 -3.392 1.706; C 2.183 2.532 -2.426; C 2.758 -2.429 1.418; C 1.025 -0.456 -0.801; C 1.127 1.463 -2.446; C 1.647 -2.580 0.416; C 2.639 -0.531 -2.520; C 2.935 -1.642 -1.521; H 2.334 2.825 -4.519; H 3.424 3.905 -3.463; H 3.595 -4.366 1.210; H 4.414 -3.252 2.457; H 2.532 2.832 -1.431; H 2.813 -1.461 1.927; H 0.239 1.797 -1.896; H 0.818 1.250 -3.487; H 1.669 -3.592 -0.026; H 0.671 -2.447 0.901; H 3.508 0.103 -2.746; H 2.232 -0.916 -3.475; H 3.047 -2.633 -1.985; H 3.838 -1.440 -0.917"}}}, "run_times": ["r²SCAN single point on a molecule, to choose its spin, in VASP (36 atoms): 98 s on 16 vCPUs (AMD EPYC).", "rev-vdW-DF2 relaxation of a crystal and its cell in VASP (144 atoms): 1,567 s on 16 vCPUs (Intel Xeon).", "rev-vdW-DF2 force constants of a crystal by finite differences in VASP, 3 runs (144 atoms): 4,319 to 4,686 s each on 16 vCPUs (AMD EPYC).", "phonons and free energies from the force constants, in Phonopy (144 atoms): 7 s on 4 vCPUs (AMD EPYC).", "single points on a crystal, up to r²SCAN+rVV10, in VASP (144 atoms): 1,105 s on 16 vCPUs (AMD EPYC).", "single points on a crystal, up to PBE0, in VASP (144 atoms): 6,078 s on 32 vCPUs (AMD EPYC).", "rev-vdW-DF2 single point on a molecule in its crystal's shape, in VASP (36 atoms): 190 s on 16 vCPUs (AMD EPYC).", "a search of a molecule's shapes, with the learned potential OrbMol-v2 (36 atoms): 213 s on 8 vCPUs (AMD EPYC).", "rev-vdW-DF2 relaxation of a molecule in VASP, 2 runs (36 atoms): 2,072 to 2,458 s each on 16 vCPUs (AMD EPYC).", "rev-vdW-DF2 force constants of a molecule by finite differences in VASP, 5 runs (36 atoms): 2,487 to 2,953 s each on 16 vCPUs (AMD EPYC, Intel Xeon).", "single points on a molecule, up to r²SCAN+rVV10, in VASP (36 atoms): 682 s on 16 vCPUs (AMD EPYC).", "single points on a molecule, up to PBE0, in VASP (36 atoms): 650 s on 16 vCPUs (AMD EPYC)."]}